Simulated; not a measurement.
{"formula": "ZnCr2S4", "space_group": "Fd-3m", "property": "the thermal expansion, the Grüneisen parameter, and the volume and bulk modulus when warm", "method": {"name": "quasi-harmonic phonons, starting from the crystal as relaxed in r²SCAN", "program": "The DFT code; the learned potential PET-OMat", "settings": {"functional": "PBEsol", "axes": false}, "run_in": "PBEsol", "by_quantity": ["bulk modulus: PBEsol, Reuss's bound at 300 K, on the crystal relaxed again in that", "Grüneisen parameter, linear thermal expansion: PBEsol, quasi-harmonic to first order, at 300 K, on the crystal relaxed again in that", "heat capacity: PBEsol, quasi-harmonic to first order, at constant pressure, with the electrons' part, if any, at 300 K, on the crystal relaxed again in that", "mean linear thermal expansion: PBEsol, quasi-harmonic to first order, on the crystal relaxed again in that"], "in_general": "Phonons at a few wavevectors are calculated with the crystal pulled and pushed, after relaxing it in the chosen functional. Grüneisen's relation gives the expansion, at the volume of 0 K. Further anharmonicity and magnetic disorder are left out. For 50 simple crystals at 300 K, PBEsol and r²SCAN were typically 5–10% off measurement, and one time in ten a quarter off (Adachi, 2009; Corruccini and Gniewek, 1961; others). The DFT code gives the forces and stresses. Our own scripts take the compliance and the phonons by finite differences, and sum over the modes. Learned potentials, on structures that they relaxed, usually guide the choice of wavevectors and swelling.", "caveats": ["Learned potentials only chose its wavevectors and screened its stability.", "This first-order formula was chosen here over the full quasi-harmonic one because it matched measured expansions better, and this crystal may have been among those compared."]}, "values": {"mean_linear_thermal_expansion_at_300_K_by_PBEsol_in_10⁻⁶/K": 7.2, "mean_linear_thermal_expansion_from_300_to_1000_K_by_PBEsol_in_10⁻⁶/K": 7.9, "mean_Grüneisen_parameter_at_300_K_by_PBEsol": 0.98, "thermal_pressure_coefficient_at_300_K_by_PBEsol_in_MPa/K": 2.07, "Reuss_bulk_modulus_at_300_K_by_PBEsol_in_GPa": "94.4 (and 97.5 at 0 K without vibrations)", "heat_capacity_at_constant_pressure_at_300_K_by_PBEsol_in_J/(K·mol_of_atoms)": 22.2, "volume_at_300_K_with_vibrations_by_PBEsol_in_Å³_per_atom": "17.38 (and 17.22 without them)", "mean_linear_thermal_expansion_at_300_K_in_the_full_quasi-harmonic_approximation_by_PBEsol_in_10⁻⁶/K": 7.4, "share_of_the_positive_part_of_the_expansion_at_300_K_that_modes_with_a_negative_Grüneisen_parameter_cancel_by_PBEsol_in_%": 3}, "structure": {"origin_choice": 2, "cell": {"a": 10.002}, "sites": [["Zn", "8a", 0.125, 0.125, 0.125], ["Cr", "16d", 0.5, 0.5, 0.5], ["S", "32e", 0.2596, 0.2596, 0.2596]], "relaxed_in": "r²SCAN", "starting_structure": "a measured one from the Crystallography Open Database"}, "notes_on_the_results": {"notes": ["Thermal expansion, quasi-harmonic to first order, in the DFT code with PBEsol, after relaxing the crystal again in that method, to 17.22 Å³ per atom. There it has lost its gap, so these are the phonons of another electronic state. Its largest moment there is 2.62 μB, where r²SCAN gave 2.77. The phonons are frozen waves at one special wavevector, in a supercell of 28 atoms, with the crystal pulled and pushed by up to 0.8%. The wavevectors were chosen by the learned potential PET-OMat, which gives 8.1 × 10⁻⁶/K for the mean coefficient, on a structure that the potential relaxed and DFT didn't. In our tests such a set typically missed a denser one's mean coefficient by 1%, and one time in ten by 4%.", "At 300 K the mean linear coefficient is 7.2 × 10⁻⁶/K. The mean coefficient is 2.6 at 100 K, 6.0 at 200 K, 7.7 at 400 K, 7.9 at 500 K, 8.1 at 700 K, 8.0 at 1000 K and 7.9 at 1300 K, and averages 7.9 from 300 to 1000 K. The modes and the stiffness are kept as at 0 K, so a real crystal's coefficient usually rises further when hot.", "At 300 K the coefficient is the mean Grüneisen parameter, 0.98, times the heat capacity, 2.11 J/(K cm³), over three times the bulk modulus, 95.7 GPa by Reuss's bound, all at the volume that zero-point motion gives at 0 K. The first two multiply to the thermal pressure coefficient, by which the pressure rises at fixed volume: 2.07 MPa/K. The full quasi-harmonic approximation, which lets the crystal soften as it swells and here, as a simplification, takes each frequency as a straight line in the strain, gives 7.4 × 10⁻⁶/K, which is no surer.", "The lowest third of the modes, at 138 cm⁻¹ on average and with 34% of their kinetic energy on Cr, have a Grüneisen parameter of 0.41, and add 1.1 × 10⁻⁶/K to the mean coefficient. For the middle third (263 cm⁻¹, 70% on S) those are 1.15 and 2.8, and for the highest (341 cm⁻¹, 69% on S) 1.56 and 3.5. In our test, a finer set of wavevectors typically moved such a parameter by under 0.1, but by up to 0.4, and a frequency by up to 6%. The electrons add −0.2 × 10⁻⁶/K to the mean coefficient. Modes with a negative Grüneisen parameter cancel 3% of what the rest adds.", "Zero-point motion changes the static crystal's volume by +0.54%, and warming to 300 K by a further +0.36%, which makes 17.38 Å³ per atom. That takes the bulk modulus from the static crystal's 97.5 GPa to 94.4. The heat capacity at 300 K is 22.0 J/(K·mol of atoms) at constant volume, and 22.2 at constant pressure.", "The calculated modes' frequencies follow, in cm⁻¹ at the volume of 0 K, with each one's Grüneisen parameter under an even pressure in brackets. At X: 2 × 89 (−0.30), 2 × 108 (−0.23), 2 × 125 (1.08), 2 × 128 (0.89), 2 × 169 (0.06), 2 × 172 (0.84), 2 × 173 (0.54), 2 × 192 (1.50), 2 × 229 (0.51), 2 × 256 (0.98), 2 × 282 (1.16), 2 × 288 (1.40), 2 × 289 (1.43), 2 × 301 (1.07), 2 × 303 (1.56), 2 × 325 (1.33), 2 × 339 (1.07), 2 × 340 (1.94), 2 × 354 (1.67), 2 × 359 (1.62), 2 × 366 (1.74).", "In DFT the crystal is stable at the wavevectors that were calculated, near the volume that zero-point motion gives it, and hasn't been tested elsewhere. The electrons are smeared by 0.25 eV, which can hide an instability that comes from states near the Fermi level. The crystal is stable throughout the zone in the learned potential PET-OMat, on a structure that the potential relaxed and DFT didn't. Left out are defects, melting and other changes of phase, and any anharmonicity beyond the modes' shift with strain. The spins keep their order at 0 K, so what its loss does to the volume, which makes Invar and other magnets shrink, is left out too."], "on_the_method": {"caveats": ["The wavevectors were chosen by the learned potential PET-OMat, which gives 8.1 × 10⁻⁶/K for the mean coefficient, on a structure that the potential relaxed and DFT didn't. In our tests such a set typically missed a denser one's mean coefficient by 1%, and one time in ten by 4%.", "For the middle third (263 cm⁻¹, 70% on S) those are 1.15 and 2.8, and for the highest (341 cm⁻¹, 69% on S) 1.56 and 3.5. In our test, a finer set of wavevectors typically moved such a parameter by under 0.1, but by up to 0.4, and a frequency by up to 6%."]}}, "run_times": {"this_calculation": ["PBEsol single point, 10 runs (14 atoms, spin-polarised): from 9 s (4×4×4 k-mesh) to 18 s (6×6×6 k-mesh) on 4 vCPUs (Intel Xeon), summing to 2.5 min.", "PBEsol single point, 8 runs (28 atoms, 60 k-points, spin-polarised): 35 to 96 s each on 16 vCPUs, summing to 7.6 min.", "PBEsol relaxation (14 atoms, 6×6×6 k-mesh, spin-polarised, 5 steps): 19 s on 16 vCPUs (AMD EPYC).", "The learned potential PET-OMat, relaxation, and quasi-harmonic phonons in supercells (14-atom unit cell): 62 s on 4 vCPUs (AMD EPYC).", "Together these used 2.3 vCPU-hours."]}}